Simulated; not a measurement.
{"formula": "CaAu5In", "space_group": "I-4m2", "property": "plasma frequency and Fermi velocity", "method": {"name": "r²SCAN", "program": "The DFT code and BoltzTraP2 26.3.1", "known_error": "In our tests on 28 metals, its plasma frequencies missed the measured ones by 13% in the median and were mostly too high, most of all in the magnets Fe and FeSn, at 1.7 and 2.6 times the measured."}, "notes": ["BoltzTraP2 interpolated the bands from 6736 irreducible k-points. The sums over the Fermi surface are at 300 K, without spin–orbit coupling. The plasma frequency is Drude's, unscreened. All electrons are taken to have one mean free path λ, which isn't calculated. Correlations that make electrons heavier are left out."], "values": {"plasma_frequency_eV": 4.86, "rms_fermi_velocity_1e5_m_per_s": 7.5, "resistivity_times_mean_free_path_1e-16_ohm_m2": 17.6, "lowest_plasma_frequency_eV": 4.59, "highest_plasma_frequency_eV": 4.98, "resistivity_times_mean_free_path_along_best_axis_1e-16_ohm_m2": 16.6, "resistivity_times_mean_free_path_along_worst_axis_1e-16_ohm_m2": 20.0}, "structure": {"cell": {"a": 7.181, "c": 5.445}, "sites": [["Ca", "2a", 0, 0, 0], ["Au", "2c", 0, 0.5, 0.25], ["Au", "8g", 0.3044, 0.3044, 0], ["In", "2d", 0, 0.5, 0.75]], "relaxed_in": "r²SCAN", "starting_structure": "a calculated one, made by putting other elements into a structure from the Materials Project or the Crystallography Open Database and relaxing it with the learned potential PET-OMat"}, "ground_state": {"method": "r²SCAN", "program": "dft", "energy_above_hull_meV_per_atom": 0, "magnetic_order": "none"}, "notes_on_the_results": {"notes": ["The plasma frequency is 4.98 eV in the ab plane and 4.59 along c, with a root mean square of 4.86. On their own k-mesh, these sums have 0.32 states per eV and atom at the Fermi level.", "The resistivity times λ is 16.6 × 10⁻¹⁶ Ω m² in the ab plane and 20.0 along c, with a harmonic mean of 17.6."]}, "run_times": {"this_property": ["r²SCAN single point with band energies, 2 runs (7 atoms, 7×7×7 k-mesh): 18 s (bands at 60 k-points) and 28 s (bands at 150 k-points) on 4 vCPUs (AMD EPYC).", "r²SCAN single point with band energies, 15 runs (7 atoms, 7×7×7 k-mesh): from 12 s (bands at 351 k-points) to 33 s (bands at 1,123 k-points) on 16 vCPUs (AMD EPYC), summing to 6.2 min.", "BoltzTraP2, band interpolation and Boltzmann transport, 5 runs (7 atoms, 5 bands): from 13 s (150 irreducible k-points) to 72 s (2,376 irreducible k-points) on 4 vCPUs (AMD EPYC), summing to 2.2 min.", "BoltzTraP2, band interpolation and Boltzmann transport (7 atoms, 5 bands, 6,736 irreducible k-points): 4.0 min on 32 vCPUs (Intel Xeon).", "Together these used 4.0 vCPU-hours."]}}